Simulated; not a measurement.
{"formula": "Cu2CdGeSe4", "space_group": "I-42m", "property": "a calculation that gave no result", "of": {"calculation": "the electrons' response", "settings": {"functional": "hse06"}}, "method": {"name": "the electrons' response in HSE06, for the crystal as relaxed in r²SCAN", "program": "dft"}, "notes": ["The remaining notes are on the crystal's structure and ground state.", "r²SCAN puts Cu's and Ag's filled d levels too high, so such a compound's gap is typically 0.6 to 1.1 eV too narrow, and can close."], "caution": "The crystal's structure or ground state is in some doubt; see the notes after the results.", "structure": {"cell": {"a": 5.774, "c": 11.083}, "sites": [["Cu", "4d", 0, 0.5, 0.25], ["Cd", "2a", 0, 0, 0], ["Ge", "2b", 0, 0, 0.5], ["Se", "8i", 0.2306, 0.2306, 0.3647]], "relaxed_in": "r²SCAN", "starting_structure": "a calculated one from the Materials Project"}, "ground_state": {"method": "r²SCAN", "program": "dft", "energy_above_hull_meV_per_atom": 3, "magnetic_order": "none"}, "notes_on_the_results": {"notes": ["The electrons, or their response, did not reach self-consistency.", "The remaining notes are on the crystal's structure and ground state.", "Learned potentials relaxed some other structures of this formula and put them higher, and DFT didn't calculate them, so one may still be lower."]}, "run_times": {"this_calculation": ["HSE06 single point (8 atoms, 75 k-points): 34 s on 16 vCPUs (AMD EPYC).", "HSE06 DFPT permittivity and Born charges with their ground state, with its SCF unconverged, 2 runs (8 atoms, 75 k-points): 22 to 51 s each on 16 vCPUs (AMD EPYC).", "Together these used 29 vCPU-minutes."]}}